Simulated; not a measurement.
{"formula": "C13H14O3S", "space_group": "P-1", "property": "refractive index and optical absorption", "method": {"name": "r²SCAN+rVV10 by independent particles, moved to HSE06's gap, without excitons, local fields, phonons or spin–orbit coupling", "program": "dft", "known_error": "In our tests on three crystals of molecules or rare-gas atoms the refractive index was 6 to 9% too high, partly because their relaxed cells are denser than the measured ones."}, "notes": ["Local fields, which are strong in a molecule or a molecular ion, would lower the index most along its bonds, and can halve the birefringence, though they hardly changed a carbonate's.", "The onsets rest on HSE06's gap, which is too narrow in such crystals, and leave out excitons, which lower a real edge and so take back much of that error, or reverse it. In our two tests, that gap lay 0.3 and 0.4 eV above the measured edge of absorption.", "Coordinates of k are in the reciprocal axes of the conventional cell.", "The remaining notes are on the crystal's structure and ground state.", "In a crystal of molecules, the gap in r²SCAN+rVV10 was typically 35 to 45% narrower than by G₀W₀ in our tests."], "structure": {"cell": {"a": 7.021, "b": 9.432, "c": 9.96, "alpha": 112.93, "beta": 94.37, "gamma": 104.04}, "sites": [["C", "2i", 0.0898, 0.2319, 0.4132], ["C", "2i", 0.1186, 0.2839, 0.6822], ["C", "2i", 0.1421, 0.345, 0.5758], ["C", "2i", 0.1782, 0.39, 0.8317], ["C", "2i", 0.1809, 0.3721, 0.9687], ["C", "2i", 0.2217, 0.5119, 0.6209], ["C", "2i", 0.2585, 0.555, 0.8726], ["C", "2i", 0.2616, 0.5232, 0.0804], ["C", "2i", 0.2737, 0.198, 0.3495], ["C", "2i", 0.2806, 0.6203, 0.7702], ["C", "2i", 0.2671, 0.087, 0.9105], ["C", "2i", 0.3088, 0.5841, 0.243], ["C", "2i", 0.3734, 0.1099, 0.4149], ["H", "2i", -0.0168, 0.1183, 0.397], ["H", "2i", 0.0184, 0.2831, 0.3495], ["H", "2i", 0.0534, 0.1558, 0.6482], ["H", "2i", 0.2304, 0.1221, 0.2296], ["H", "2i", 0.2364, 0.5591, 0.5374], ["H", "2i", 0.2403, 0.6791, 0.2964], ["H", "2i", 0.1986, 0.961, 0.8867], ["H", "2i", 0.2518, 0.4855, 0.2743], ["H", "2i", 0.2954, 0.0972, 0.8081], ["H", "2i", 0.3401, 0.7486, 0.8024], ["H", "2i", 0.3845, 0.3086, 0.3629], ["H", "2i", 0.3817, 0.9341, 0.5497], ["H", "2i", 0.4073, 0.1352, 0.9897], ["H", "2i", 0.4708, 0.6336, 0.2833], ["O", "2i", 0.2857, 0.0258, 0.4727], ["O", "2i", 0.3076, 0.6366, 0.0242], ["O", "2i", 0.4376, 0.8718, 0.5972], ["S", "2i", 0.0878, 0.1921, 0.9857]], "relaxed_in": "r²SCAN+rVV10", "starting_structure": "a measured one from the Crystallography Open Database"}, "values": {"refractive_index_at_long_wavelengths": 1.76, "electronic_permittivity": 3.09, "refractive_index_at_589_nm": 1.8, "refractive_index_at_589_nm_by_polarisation": {"at 5° from a": 1.61, "at 24° from b": 1.85, "at 10° from c": 1.93}, "birefringence_at_long_wavelengths": 0.273, "birefringence_at_589_nm": 0.322, "abbe_number": 23, "onset_of_direct_absorption_at_1_per_μm_eV": 4.29, "onset_above_band_gap_eV": 0.05, "onset_of_direct_absorption_at_10_per_μm_eV": 4.39, "direct_absorption_at_589_nm_per_μm": 0, "efficiency_of_an_ideal_solar_cell_0.5_μm_thick_by_direct_absorption_percent": 0.0}, "ground_state": {"method": "r²SCAN+rVV10", "program": "dft", "energy_above_hull_meV_per_atom": 151, "magnetic_order": "none"}, "notes_on_the_results": {"notes": ["Every transition is moved up by 0.80 eV, which makes the least direct gap 4.26 eV, as in HSE06. The band gap in HSE06 is 4.24 eV, and without phonons nothing is absorbed between the two.", "The transition across r²SCAN+rVV10's least direct gap, at the zone-boundary point k = (0, 0.5, −0.5), is forbidden or nearly so: its Kane energy 2|p|²/m is under 0.01 eV. The first transition at that point whose mean Kane energy is 1 eV or more lies 0.12 eV higher.", "Some polarisation reaches 1 per μm at 4.27 eV, and at 4.86 eV all of them do, a spread of 0.59 eV. The first polarisation lies perpendicular to the ab plane and the last at 13° from a, 85° apart.", "Up to 11 eV, the mean ε₂, smoothed by 0.1 eV, has peaks of 2.4 at 4.6 eV, 2.5 at 5.3 eV, 2.3 at 6.2 eV and 1.9 at 8.0 eV.", "The remaining notes are on the crystal's structure and ground state.", "Its volume ends 6% smaller than in the measured structure from which it began. The calculation leaves out thermal and zero-point expansion."]}, "run_times": {"this_property": ["HSE06 single point with band energies (62 atoms, 12 k-points, bands at 7 k-points): 40 s on 16 vCPUs (Intel Xeon).", "r²SCAN+rVV10 single point with independent-particle optics (62 atoms, 36 k-points, 234 bands, k·p interpolation between the k-points): 32 s on 16 vCPUs (Intel Xeon).", "r²SCAN+rVV10 single point with independent-particle optics (62 atoms, 36 k-points, 1 k-point for the optics, 85 empty bands): 25 s on 16 vCPUs (Intel Xeon).", "Together these used 26 vCPU-minutes."]}}